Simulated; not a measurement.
{"formula": "MnB4", "space_group": "Pnnm", "property": "relaxed structure and ground state", "method": {"name": "MS2", "program": "VASP 6.6.1", "in_general": "The crystal is relaxed with density functional theory in VASP, a plane-wave PAW code, using MS2, a meta-GGA functional, with spin. DFT starts from a learned potential's guess (PET-MAD or PET-OMat) where that lies near the starting structure, and from the starting structure too where the guess goes far. A few collinear magnetic orders are tried wherever a moment survives, and the relaxation keeps the starting symmetry unless such an order lowers it. All this is at 0 K, for perfectly ordered crystals, without zero-point energy, spin–orbit coupling, a Hubbard U or long-range dispersion forces. VASP gives the energies, forces and stresses, and our own optimiser moves the atoms and the cell, with the stress corrected for the finite cutoff. In our tests, runs on one structure settled in states up to 0.17 eV per atom apart, and volumes were up to 8% too small.", "caveats": ["In our tests on magnetic metals, MS2's runs in VASP on one structure settled in states up to 0.17 eV per atom apart."]}, "values": {"volume_Å3_per_atom": 7.19, "density_g_per_cm3": 4.54, "formation_energy_eV_per_atom": -0.235, "band_gap_eV": 0.0, "magnetic_order": "antiferromagnetic", "net_spin_moment_μB_per_formula_unit": 0.0, "largest_atomic_spin_moment_μB": 0.45}, "structure": {"cell": {"a": 4.613, "b": 5.333, "c": 2.922}, "sites": [["Mn", "2a", 0, 0, 0], ["B", "4g", 0.1662, 0.3711, 0], ["B", "4g", 0.2374, 0.686, 0]], "relaxed_in": "MS2", "starting_structure": "a calculated one from the Materials Project", "before_relaxation": {"space_group": "P2_1/c", "cell": {"a": 5.422, "b": 5.327, "c": 5.455, "beta": 114.82}, "sites": [["Mn", "4e", 0.2287, 0.0006, 0.2223], ["B", "4e", 0.1352, 0.6871, 0.362], ["B", "4e", 0.1707, 0.1299, 0.8244], ["B", "4e", 0.3367, 0.6293, 0.1582], ["B", "4e", 0.3706, 0.1814, 0.6255]]}}, "notes_on_the_results": {"notes": ["Relaxed MnB₄: space group Pnnm, 10 atoms in the primitive cell, 7.19 Å³ per atom, 4.54 g/cm³", "The crystal began in space group P2_1/c with 20 atoms in the primitive cell, and ended within 0.03 Å of this higher symmetry.", "Neighbours: Mn has 12 B at 2.00 to 2.23 Å. B1 has 5 B at 1.71 to 2.06 Å and 3 Mn (1 at 2.12 and 2 at 2.23 Å). B2 has 4 B (1 at 1.71, 2 at 1.82 and 1 at 1.89 Å) and 3 Mn (1 at 2.00 and 2 at 2.14 Å). The shortest Mn–Mn distance is 2.92 Å.", "DFT ends in this structure both from the starting structure and from a learned potential's guess.", "Formation energy: −0.235 eV per atom, from antiferromagnetic distorted δ-Mn (space group I4/mmm, not its usual form) and α-rhombohedral B (space group R-3m).", "Magnetism: antiferromagnetic, with no net moment. Spins are parallel out to 2.92 Å, and opposed in all of the Mn–Mn pairs at 3.82 Å and in none at 4.61 Å. The spins form alternating (010) layers, 2.7 Å apart. The moments within atomic spheres, whose radii are about 0.4 of each atom's shortest bond and so grow with it, are Mn ±0.45 μB.", "This is the lowest state found from 19 collinear starts. On the structure relaxed from parallel spins, rougher runs with fewer k-points give the states these energies in meV per Mn, by the share of Mn–Mn pairs that are opposed: this order (none at 2.92 Å, all at 3.82 Å and none at 4.61 Å), −26; none at 2.92 Å, half at 3.82 Å and none at 4.61 Å, −14.6; none at 2.92 Å, half at 3.82 Å and all at 4.61 Å, −14.0; parallel (0.6 μB on Mn), 0; all at 2.92 Å, half at 3.82 Å and all at 4.61 Å (0.2 μB on Mn), +124. With each relaxed and with the full k-points, this state lies 26 meV per Mn below parallel spins. The list leaves out further states, from +49 up.", "Band gap (MS2): none, so it is a metal. Its electrons could fill whole bands, but these overlap the next by at least 1.81 eV. The density of states at the Fermi level, averaged over about 0.1 eV, is 0.05 per eV per atom."]}, "run_times": {"this_calculation": ["VASP, MS2 single point, 8 runs (20 atoms, light settings): from 4.0 min (36 k-points, spin-polarised) to 10 min (180 k-points, spin-polarised) on 4 vCPUs, summing to 62 min.", "VASP, MS2 single point, 41 runs: from 3.4 min (10 atoms, 600 k-points, spin-polarised) to 88 min (20 atoms, 144 k-points, spin-polarised, light settings) on 16 vCPUs, summing to 12 h.", "The learned potential PET-OMat, finite-difference Hessian to precondition DFT's relaxation, 18 runs: from 8 s (20 atoms) to 19 s (40 atoms) on 4 vCPUs, summing to 3.8 min.", "VASP, MS2 relaxation, 9 runs (20 atoms): from 6.1 min (56 k-points, 4 steps) to 37 min (144 k-points, spin-polarised, 7 steps) on 16 vCPUs, summing to 2.9 h.", "VASP, MS2 relaxation, 9 runs (spin-polarised): from 12 min (20 atoms, 300 k-points, 3 steps) to 44 min (40 atoms, 75 k-points, 5 steps) on 32 vCPUs, summing to 3.7 h.", "VASP, MS2 single point with band energies (10 atoms, 600 k-points, bands at 435 k-points, spin-polarised): 8.4 min on 16 vCPUs (Intel Xeon).", "Together these used 360 vCPU-hours."]}}